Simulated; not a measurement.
{"formula": "RbCdAsCl6", "space_group": "P312", "property": "electric field gradients and quadrupole couplings", "method": {"name": "r²SCAN+rVV10", "program": "dft", "known_error": "In our tests on 74 crystals, 83 quadrupole couplings of various elements lay typically 10% from the measured ones, and within 25% four times in five, though small ones can be far off."}, "notes": ["The gradients are for atoms at rest. Vzz is the tensor's principal value of largest size. A coupling is the size of eQVzz/h, for the isotope's tabulated quadrupole moment Q (Stone, IAEA, INDC(NDS)-0833, 2021).", "The remaining notes are on the crystal's structure and ground state.", "The gap of a halide in r²SCAN+rVV10 is typically 25 to 35% too narrow, by our tests."], "caution": "Some of these results are doubtful; see the notes after them.", "structure": {"cell": {"a": 6.648, "c": 7.124}, "sites": [["Rb", "1a", 0, 0, 0], ["Cd", "1d", "1/3", "2/3", 0.5], ["As", "1f", "2/3", "1/3", 0.5], ["Cl", "6l", 0.3769, 0.0134, 0.2938]], "relaxed_in": "r²SCAN+rVV10", "starting_structure": "a calculated one from the Alexandria database"}, "values": {"sites": {"Rb": {"Vzz_1e21_V_per_m2": -2.41, "asymmetry": 0.0, "isotope": "87Rb", "quadrupole_coupling_size_MHz": 7.79, "highest_NQR_line_MHz": 3.9}, "Cd": {"Vzz_1e21_V_per_m2": 1.0, "asymmetry": 0.0}, "As": {"Vzz_1e21_V_per_m2": 0.049, "asymmetry": 0.0, "isotope": "75As", "quadrupole_coupling_size_MHz": 0.367, "highest_NQR_line_MHz": 0.183}, "Cl": {"Vzz_1e21_V_per_m2": 11.1, "asymmetry": 0.89, "Vzz_axis": "towards a neighbouring As", "isotope": "35Cl", "quadrupole_coupling_size_MHz": 21.9, "highest_NQR_line_MHz": 12.3}}}, "ground_state": {"method": "r²SCAN+rVV10", "program": "dft", "energy_above_hull_meV_per_atom": 69, "magnetic_order": "none"}, "notes_on_the_results": {"notes": ["By Löwdin's projections, Cl's p orbital along the axis of Vzz holds 1.68 electrons, and the two across it 1.92 each on average. These counts move charge from anions to cations, so they compare only between sites with like neighbours, and to about 0.03 electron. In our tests such counts followed large changes of a gradient, but not always those of about 10%.", "Where the asymmetry is near 1, Vzz's sign and axis say little."]}, "run_times": {"this_property": ["r²SCAN+rVV10 single point with electric field gradients (9 atoms, 150 k-points): 26 s on 4 vCPUs (Intel Xeon).", "r²SCAN+rVV10 single point (9 atoms, 150 k-points): 35 s on 4 vCPUs (Intel Xeon).", "Together these used 4.1 vCPU-minutes."]}}